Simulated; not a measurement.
{"formula": "Nb2V3Fe", "space_group": "P6_3/mmc", "property": "orbital make-up of the electronic states", "method": {"name": "r²SCAN, with Löwdin's projections of the states", "program": "our DFT code", "known_error": "In our tests on 61 crystals, our DFT code and VASP agreed within 0.05 eV on a centre and 1 point on a share nine times in ten, but another choice of orbitals often changes a share by 10 to 60% of itself, and typically moves a centre by 0.1 eV, or by 0.3 for an early metal's d and 0.7 for a metal's p."}, "notes": ["Our DFT code projects the states on free atoms' orbitals, made orthogonal by Löwdin's method, and our own script averages over energy, so counts and shares are approximate.", "A shell's centre is the mean energy of the middle 80% of its filled states, over all its element's atoms, and its marks are the means around their 10% and 90% points. Its count includes its share of the bonds, so a formally empty shell has one too.", "Energies are from the Fermi level, and states are counted down to −12 eV, or −17 for Nb 4d and V 3d. A shell may have gaps between its marks, so its centre is a mean and needn't be a level. Weight in a distant band can pull a mark far out, and the centre too.", "Densities of states are of both spins, and are converged to about 5%, except beside narrow peaks and in dips. Those at the Fermi level are averaged over about 0.1 eV, so beside a steep edge they take in its tail.", "The rest of the states lies in shells that aren't named, such as most elements' outer s, or in no orbital, as between the atoms. Most metals' empty p shells aren't projected on, so their neighbours' counts and shares take in part of that weight.", "The remaining notes are on the crystal's structure and ground state.", "r²SCAN can give a metal moments that are too large, or that the real one lacks, and can choose the wrong order."], "values": {"filled_shells": {"Nb 4d": {"electrons_per_atom": 4.3, "centre_eV": -1.95, "lower_mark_eV": -3.7, "upper_mark_eV": -0.7}, "V 3d": {"electrons_per_atom": 4.0, "centre_eV": -1.68, "lower_mark_eV": -3.5, "upper_mark_eV": -0.5}, "Fe 3d": {"electrons_per_atom": 6.8, "centre_eV": -2.38, "lower_mark_eV": -3.7, "upper_mark_eV": -0.9}}, "states_at_the_fermi_level_per_eV_per_atom": 0.74, "mean_states_per_eV_per_atom_in_ranges_from_the_fermi_level": {"−1.5 to 0 eV": 1.35, "−0.3 to 0 eV": 0.72, "0 to 0.3 eV": 0.85, "0 to 1.5 eV": 1.04}, "shares_at_the_fermi_level_percent": {"V 3d": 49, "Nb 4d": 26, "Fe 3d": 14, "the rest": 11}, "states_at_the_fermi_level_per_eV_per_atom_of_its_element": {"Nb 4d": 0.57, "V 3d": 0.73, "Fe 3d": 0.64}}, "structure": {"cell": {"a": 5.016, "c": 8.055}, "sites": [["Nb", "4f", "1/3", "2/3", 0.0581], ["V", "6h", 0.8318, 0.6636, 0.25], ["Fe", "2a", 0, 0, 0]], "relaxed_in": "r²SCAN", "starting_structure": "a calculated one from the Open Quantum Materials Database"}, "ground_state": {"method": "r²SCAN", "program": "our DFT code", "energy_above_hull_meV_per_atom": 0, "magnetic_order": "ferromagnetic"}, "notes_on_the_results": {"notes": ["Within 1.5 eV of the Fermi level the density of states, per eV and atom and averaged over about 0.1 eV, is highest (2.31) at the lower end of that range. Within 1.5 eV of the Fermi level it is lowest (0.66) at the upper end of that range."]}, "run_times": {"this_property": ["Our DFT code, r²SCAN single point with density of states (12 atoms, 320 k-points, 1,800-point k-mesh for the density of states, spin-polarised): 36 s on 16 vCPUs (AMD EPYC)."]}}